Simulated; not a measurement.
{"formula": "GaNpSn2Br8", "space_group": "P2/m", "property": "effective masses", "method": {"name": "r²SCAN+rVV10 without spin–orbit coupling or phonons, as the bare bands' conductivity masses, averaged over each edge's carriers at 300 K", "program": "The DFT code and BoltzTraP2 26.3.1"}, "notes": ["A carrier's mass is the harmonic mean over directions.", "The distance to the next band is the least at one k-point, among the states within 0.1 eV of the edge.", "The moments are held in their order, which a real crystal may have lost at 300 K. Another order, even of nearly the same energy, can halve or double a heavy mass.", "Values are capped at 50 mₑ. A heavier mass is only rough, and the interpolation's noise can make it far too light.", "In reality an actinide's 5f bands are much changed by spin–orbit coupling and by correlation, which are left out, so the figures for any edge that is made of them are only a rough guide.", "The remaining notes are on the crystal's structure and ground state.", "A partly filled 5f shell has several states in r²SCAN, and a calculation can end in one that is up to 0.1 eV per atom above the lowest, with another gap and another ranking of the magnetic orders.", "The ground state's moments on neptunium are the spins alone, without the orbital moments that spin–orbit coupling brings. The real moments on neptunium, and their order, may be quite different, or they may vanish.", "r²SCAN puts the filled 5f levels of neptunium too high and the empty ones too low, so the real gap may be much wider than r²SCAN's, as it was by 1.5 to 2 eV in our tests of three dioxides.", "With spin–orbit coupling a gap in r²SCAN+rVV10 is usually too narrow, so it needn't be nearer the real one than the gap without.", "r²SCAN+rVV10 can choose the wrong magnetic order, or give one to a crystal that really has none."], "caution": "Some of these results are doubtful; see the notes after them.", "values": {"electron_mass_mₑ": 33, "electron_masses_by_direction_mₑ": {"along b": 26, "at 8° from [10−1]": 35, "at 10° from [101]": 44}, "electron_density_of_states_mass_mₑ": 9.2, "effective_density_of_conduction_states_at_300_K_per_cm3": 7e+20, "distance_to_the_next_conduction_band_of_its_spin_eV": 0.08, "hole_mass_mₑ": 8.3, "hole_masses_by_direction_mₑ": {"along [101]": 3.0, "at 3° from [10−1]": "over 50", "along b": "over 50"}, "hole_density_of_states_mass_mₑ": 7.2, "effective_density_of_valence_states_at_300_K_per_cm3": 4.8e+20, "distance_to_the_next_valence_band_of_its_spin_eV": 0.0}, "structure": {"cell": {"a": 6.792, "b": 8.742, "c": 7.021, "beta": 90.92}, "sites": [["Ga", "1a", 0, 0, 0], ["Np", "1b", 0, 0.5, 0], ["Sn", "2l", 0.5, 0.2426, 0.5], ["Br", "2m", 0.2583, 0, 0.6419], ["Br", "2n", 0.2332, 0.5, 0.6588], ["Br", "4o", 0.256, 0.261, 0.1448]], "relaxed_in": "r²SCAN+rVV10", "starting_structure": "a calculated one from the Alexandria database"}, "ground_state": {"method": "r²SCAN+rVV10", "program": "dft", "energy_above_hull_meV_per_atom": 90, "magnetic_order": "antiferromagnetic"}, "notes_on_the_results": {"notes": ["Holes: 3.00 mₑ along [101], 63 at 3° from [10−1] and 91 along b, with a harmonic mean of 8.34. Their density-of-states mass, with all bands and valleys, is 7.17 mₑ. At the edge's own wavevector, the next band of its spin lies 0.15 eV lower. Among the states within 0.1 eV of the edge, that vertical distance falls to zero.", "The magnetic cell is twice as large as the crystal's primitive cell. That folds the bands, so the next band can be the same one, brought from another wavevector.", "The remaining notes are on the crystal's structure and ground state.", "Against the structure on which the magnetic orders were first compared, the lowest one's relaxation strains the crystal by up to 1.4%."], "on_the_method": {"known_error": "We have no test on magnets or on bands as narrow as its electrons' and holes', whose masses depend strongly on the functional, and whose real carriers often hop as small polarons."}}, "run_times": {"this_property": ["r²SCAN+rVV10 single point with band energies, 6 runs (24 atoms, 60 k-points, spin-polarised): from 6.0 min (bands at 24 k-points) to 13 min (bands at 320 k-points) on 16 vCPUs (Intel Xeon), summing to 58 min.", "BoltzTraP2, band interpolation and Boltzmann transport (24 atoms, 20 bands, 233 irreducible k-points): 10 s on 4 vCPUs (Intel Xeon).", "Together these used 16 vCPU-hours."]}}